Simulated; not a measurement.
{"film": "amorphous In–Ga oxide (In:Ga = 1:5)", "defect": "an oxygen vacancy", "method": "Plane-wave PAW DFT in VASP 6.6.1, with the potentials In_d, Ga_d_GW, Zn, O and H, at 450 eV, in a periodic amorphous cell of about 72 metal atoms, made self-consistent at the one k-point (¼, ¼, ¼). Each run begins with a rough one in PBEsol, which in a charged cell gives a BRMIX warning, as it starts from neutral atoms. Every run is a single point at a structure that r²SCAN relaxed in our DFT code, in a cell that a learned potential had quenched. A defect's structure is a minimum from a search about one site. It needn't be the lowest there, nor its charge the stable one. The cell has one defect for about 100 O, and a uniform background cancels any charge. Its O are matched to the perfect film's by the least movement, which also names any vacant site, and a distance from the defect is from the nearest of that site and its H. The O K edge is the absorption of X-rays by one O's 1s electron, in the dipole approximation, as the mean of three polarisations. The cell is made self-consistent, without spin, with a whole 1s electron or half of one taken from that O and from the cell, in the meta-GGA r²SCAN or LAK. With that density held, the empty levels are found at four special k-points. A line's energy is its level, plus the cost in total energy of the whole hole in the same functional, plus one constant for each method, which puts crystalline ZnO's highest peak at 537.6 eV, the median of seven published spectra, which span 1.1 eV. Lines are Gaussians, 1 eV wide at half height, and there are no vibrations or excitations of a second electron. Everything is for 528 to 548 eV. The edge is where the cross-section first reaches 0.25 Mb, the mean energy is weighted by it, and a peak is a maximum that stands out by 3% of the highest. An initial-state shift is the depth of r²SCAN's 1s level with no hole, less the mean in the perfect cell. For that, the levels of the half of the atoms that lie furthest from the defect are aligned with the perfect cell's. The O is the hydroxyl's, or at a vacancy the one within 4 Å whose level the vacancy changes most, up or down. It's compared with the O at the same site of the perfect film. A film's spectrum would be the mean over all its O. The initial-state shifts aren't corrected for the charged defect's periodic images or background. In, Ga and Zn count as bonded to O within 2.65, 2.35 and 2.5 Å, and to H within 2.45, 2.2 and 2.25, and H to O within 1.3.", "film's_making": "The film is modelled by 8 cubic, periodic and stoichiometric cells of 180 atoms, with no surface and no hydrogen of their own. A learned potential cooled each from a melt, at 10 K/ps from 1,900 to 700 K, at no pressure. r²SCAN relaxed the cells to zero pressure, though a cube keeps a shear stress of about 1 GPa, and aged them: it put a vacancy (neutral, and +2) or a proton at each O, or a hydride beside each metal atom, relaxed, undid that and relaxed again, and kept any form that was over 0.04 eV lower with no O–O or metal–metal bond. A wider search can still find lower ones. A sputtered or ALD film isn't made so, and its structure may differ.", "known_errors": "At three sites in r²SCAN with a whole hole, a 3×3×3 mesh in place of the four k-points changed the cross-section by 1% on average, and moved the edge and peaks by at most 0.1 eV, though a faint peak can come or go. No larger cell was tried, and no second code has repeated a spectrum.", "lab_check": "Six measured peaks of crystalline β-Ga₂O₃, In₂O₃ and Mg(OH)₂ were compared with our nearest ones. On the scale that we had fixed beforehand, from the highest peaks of ZnO and MgO, r²SCAN's with a whole hole were 1.0 eV off on average, or 30% of the peaks' spacing, which misses our bar of 15%. That matched different peaks of MgO, so after seeing the spectra we set the scale here on ZnO alone. On it the miss is 0.5 eV (15%) with a whole hole in either functional, which is no fresh test. Half a hole does as well on the oxides, but gives no separate first peak in the hydroxide. The heights weren't checked, and we found no measured spectrum of a film like these or of a defect.", "series": "O K edges: oxygen vacancies in amorphous In–Ga oxide (In:Ga = 1:5)", "cell": {"name": "cell 6, site 101, from a later search", "atoms_with_no_defect": "In12 Ga60 O108", "side_Å": 13.13, "film's_density_g/cm³": 5.5}, "charge": "+2", "metals_about_the_vacant_site_in_the_perfect_film": "InGa2", "atoms_within_4_Å_of_the_defect_or_described_below,_by_their_numbers_in_this_cell,_xyz_in_Å": "the vacant site: 0.00 0.00 0.00; O 142: -1.79 0.10 -0.87; O 108: 0.87 -0.08 -1.83; Ga 22: -1.78 -0.57 0.99; O 88: -0.31 -1.13 1.99; Ga 24: -0.57 0.94 -2.03; In 5: 1.79 0.24 1.52; O 98: 1.77 -1.60 0.57; O 86: 0.52 1.92 1.67; O 132: -0.30 2.62 -1.27; O 128: 2.78 1.23 -0.06; Ga 39: 0.50 -2.72 1.32; Ga 26: 2.41 0.89 -1.83; O 130: -2.74 0.84 1.61; Ga 34: 0.14 3.27 0.43; O 164: -2.58 -2.08 0.36; Ga 23: 2.81 -1.84 -0.91; O 104: -0.29 -3.55 -0.13; O 175: -1.10 -2.27 -2.64; Ga 57: -2.63 -2.08 -1.51; Ga 41: -3.44 0.81 -1.39; O 141: 1.36 0.15 3.67; Ga 48: 0.15 -3.51 -1.91", "about_this_form": ["The film doesn't go back once this defect is undone, so its changes include a lasting rearrangement."], "O": "atom 142", "is": "the most changed O within 4 Å", "neighbours_(and_how_many_O_each_metal_has)": "Ga at 1.87 Å (4 O), Ga at 1.88 Å (4 O), Ga at 1.97 Å (4 O)", "from_the_defect_Å": 1.99, "in_the_perfect_film": "Ga at 1.81 Å (4 O), Ga at 1.86 Å (4 O), Ga at 2.11 Å (5 O)", "moved_from_there_Å": 1.16, "initial-state_shift_in_r²SCAN_eV": 0.58, "of_which_the_change_from_the_perfect_film_eV": 1.04, "absorption_in_the_perfect_film": {"cross-section_in_Mb_at_every_0.5_eV_from_528_eV": {"r²SCAN, whole hole": "0.00 0.00 0.00 0.00 0.00 0.00 0.01 0.03 0.09 0.22 0.46 0.83 1.09 1.09 1.05 0.97 0.74 0.56 0.54 0.58 0.61 0.66 0.78 0.88 0.87 0.68 0.55 0.51 0.47 0.42 0.39 0.39 0.41 0.45 0.46 0.45 0.44 0.42 0.42 0.40 0.35", "r²SCAN, half a hole": "0.00 0.00 0.00 0.00 0.00 0.01 0.02 0.05 0.11 0.20 0.36 0.59 0.86 0.98 1.02 1.14 1.01 0.75 0.65 0.65 0.66 0.73 0.84 0.99 1.06 0.93 0.78 0.68 0.61 0.54 0.48 0.47 0.51 0.54 0.55 0.54 0.52 0.52 0.51 0.45 0.40", "LAK, whole hole": "0.00 0.00 0.00 0.00 0.00 0.00 0.01 0.04 0.10 0.24 0.49 0.85 1.06 1.07 1.02 0.89 0.67 0.52 0.53 0.58 0.58 0.62 0.73 0.84 0.84 0.67 0.53 0.49 0.46 0.41 0.39 0.39 0.40 0.45 0.46 0.45 0.44 0.42 0.41 0.38 0.34"}, "peaks_in_eV_(and_Mb)": {"r²SCAN, whole hole": "534.2 (1.11), 539.7 (0.90), 544.8 (0.46)", "r²SCAN, half a hole": "535.5 (1.15), 539.9 (1.06), 545.1 (0.55)", "LAK, whole hole": "534.2 (1.08), 539.7 (0.87), 544.8 (0.46)"}, "edge_eV": {"r²SCAN, whole hole": 532.59, "r²SCAN, half a hole": 532.68, "LAK, whole hole": 532.53}, "mean_energy_eV": {"r²SCAN, whole hole": 539.09, "r²SCAN, half a hole": 539.5, "LAK, whole hole": 539.09}}, "absorption_with_the_defect": {"cross-section_in_Mb_at_every_0.5_eV_from_528_eV": {"r²SCAN, whole hole": "0.00 0.00 0.00 0.00 0.00 0.00 0.00 0.01 0.03 0.11 0.27 0.59 1.05 1.48 1.41 0.91 0.59 0.51 0.56 0.71 0.79 0.78 0.77 0.82 0.80 0.72 0.69 0.66 0.57 0.48 0.43 0.40 0.39 0.37 0.31 0.29 0.30 0.33 0.37 0.40 0.41", "r²SCAN, half a hole": "0.00 0.00 0.00 0.00 0.00 0.00 0.00 0.02 0.06 0.13 0.24 0.41 0.73 1.25 1.44 1.12 0.81 0.64 0.68 0.79 0.84 0.86 0.87 0.90 0.90 0.90 0.94 0.91 0.79 0.67 0.58 0.54 0.52 0.46 0.38 0.36 0.37 0.40 0.44 0.45 0.48", "LAK, whole hole": "0.00 0.00 0.00 0.00 0.00 0.00 0.00 0.01 0.04 0.12 0.31 0.65 1.12 1.45 1.29 0.82 0.55 0.50 0.56 0.66 0.71 0.73 0.72 0.77 0.76 0.70 0.66 0.64 0.57 0.49 0.43 0.41 0.40 0.36 0.30 0.28 0.30 0.33 0.36 0.39 0.40"}, "peaks_in_eV_(and_Mb)": {"r²SCAN, whole hole": "534.7 (1.53), 539.6 (0.82)", "r²SCAN, half a hole": "534.9 (1.46), 541.1 (0.95)", "LAK, whole hole": "534.6 (1.47), 539.7 (0.78)"}, "edge_eV": {"r²SCAN, whole hole": 532.94, "r²SCAN, half a hole": 533.03, "LAK, whole hole": 532.88}, "mean_energy_eV": {"r²SCAN, whole hole": 539.0, "r²SCAN, half a hole": 539.44, "LAK, whole hole": 538.98}}, "change_from_the_perfect_film_eV": {"edge": {"r²SCAN, whole hole": 0.36, "r²SCAN, half a hole": 0.35, "LAK, whole hole": 0.35}, "mean energy": {"r²SCAN, whole hole": -0.09, "r²SCAN, half a hole": -0.06, "LAK, whole hole": -0.11}}, "run_times": ["r²SCAN ground state, with core levels and field gradients, in VASP, 2 runs (179 to 180 atoms): 534 to 748 s each on 16 vCPUs (Intel Xeon).", "r²SCAN single point with a core hole, and its absorption at that density, in VASP, 2 runs (179 to 180 atoms): 2,592 to 2,931 s each on 16 vCPUs (AMD EPYC, Intel Xeon).", "r²SCAN single point with half a core hole, and its absorption at that density, in VASP, 2 runs (179 to 180 atoms): 3,041 to 3,443 s each on 16 vCPUs (AMD EPYC).", "LAK single point with a core hole, and its absorption at that density, in VASP, 2 runs (179 to 180 atoms): 2,684 to 2,817 s each on 16 vCPUs (AMD EPYC).", "LAK ground state, with core levels and field gradients, in VASP, 2 runs (179 to 180 atoms): 712 to 910 s each on 16 vCPUs (Intel Xeon)."]}